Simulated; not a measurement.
{"fragment": "CH3CCHC(CH3)O", "formula": "C5H7O", "face": "Al₃Sc(111)", "about": "Part of a network of reactions for the thermal atomic layer deposition of Al3Sc on itself. The slab was cut from the crystal at rev-vdW-DF2's lattice (a = 4.094 Å), and is 7.3 Å thick, with its lowest 50% of atoms held and Al and Sc outermost. In rev-vdW-DF2 it had the lowest surface energy of 9 endings of 5 low-index faces that aren't polar, each in its smallest cell, at chemical potentials midway between those of the film's equilibria with its two neighbouring solids. In rev-vdW-DF2's tests of this slab with Cl, CO and an adatom, a finer k-mesh than the energies' moved an energy of adsorption by up to 0.03 eV (2.3%), a wider cell (where the site was the same) by 0.04 eV (2.8%), and more held layers by 0.11 eV (7.6%), where the percentages are of those energies' mean size.", "method": "Plane-wave PAW DFT. rev-vdW-DF2 made the structures and vibrations, from starts that learned potentials proposed, and r²SCAN+rVV10, optB88-vdW and RPBE are single points on those structures. optB88-vdW is close kin to rev-vdW-DF2, so their agreement shows little, and RPBE has no dispersion, so it binds large fragments too weakly. A star marks what is adsorbed. Each fragment is alone in its cell on a clean face, where a film that grows is crowded and rough. Energies are electronic, with no zero-point energy unless they say so. The slab is Al48Sc16, with its lowest 32 atoms held, in a cell of 1.16 nm² by 25 Å, with a dipole correction. Its k-mesh is 2×2 shifted for structures and 3×3 shifted for energies, which are extrapolated from a Gaussian smearing of 0.2 eV. Each energy had a search for lower electronic states. rev-vdW-DF2's also tested for a magnet, and the other methods have spin only where it found one. Free molecules and solids were relaxed in rev-vdW-DF2 too, in cells and meshes of their own, and each method has one cutoff for them and the slab. Atoms count as bonded within 1.22 times the sum of their covalent radii plus 0.1 Å, and hollows of different stacking aren't told apart. Wavenumbers are with the slab held still, so by the reduced mass the stretch of a bond to one of its atoms is too low, by up to about half where that atom is much the lighter.", "search": "The learned potential PET-MAD relaxed 112 starts, which were made by docking it at random sites. It then tried 96 changes to the lowest. Another learned potential relaxed 144 more starts. DFT relaxed 5 of the proposed structures.", "known_errors": ["Against 9 binding energies of H, O and small molecules on Ru, Rh and Ir, derived from measurements, the mean absolute error was 0.33 eV (29% of the mean size) in rev-vdW-DF2, 0.49 (43%) in r²SCAN+rVV10, 0.33 (29%) in optB88-vdW and 0.29 (25%) in RPBE. In rev-vdW-DF2, all of them were too strong. RPBE's error is mostly that of NH₃ and two alkanes, which it binds too weakly or not at all. In rev-vdW-DF2, 7 differences between them of over 0.2 eV (0.61 on average) were 25% off, and 100% had the right sign. So rev-vdW-DF2 missed our pass mark (0.2 eV and 25%, with differences under 50% off and 85% right in sign). Trends between faces are barely tested. No measured case had a halogen, a precursor or a large ligand, or was on Mo or a compound.", "A random 75 early fragments were searched again, about three times as hard and from another seed. In rev-vdW-DF2 that found a state over 0.1 eV lower (3% of a mean formation energy) in 6 of them, by at most 0.8 eV. The larger ones among them had had about 50 to 65 starts on PET-MAD, where later ones have 112."], "first_starts_that_became_something_else_on_PET-MAD": {"CH3CCHCCH3* + O*": 2, "cyclo[C(CH3)(O)C(CH3)CH]*": 2, "CH3CCC(CH3)O* + H*": 1}, "formation_energy_eV": {"reaction": "5 CH4(g) + H2O(g) → CH3CCHC(CH3)O* + 7.5 H2(g)", "rev-vdW-DF2": 3.4, "r²SCAN+rVV10": 3.96, "optB88-vdW": 3.26, "RPBE": 5.42, "range": "2.16 eV, 54% of their mean size (0.70 eV without RPBE)", "signs": "agree"}, "in_rev-vdW-DF2": {"bonded": "C to 1 Sc; H to 1 Sc; C to 2 Al and 1 Sc; O to 1 Al and 1 Sc", "bonds_to_the_slab_Å": {"C1–Sc(s)": [2.53], "H4–Sc(s)": [2.12], "C5–Al(s)": [2.15, 2.2], "C5–Sc(s)": [2.29], "O13–Al(s)": [1.92], "O13–Sc(s)": [2.12]}, "own_bonds_Å": {"C1–C5": 1.54, "C5–C6": 1.48, "C6–C8": 1.36, "C8–C9": 1.49, "C8–O13": 1.38}, "bader_charge_e": -2.14, "bader_charges_e": {"C1": -0.04, "C5": -1.19, "C6": -0.05, "C8": 0.44, "C9": 0.03, "O13": -1.38}, "work_function_eV": {"clean": 4.43, "with_it": 3.81}, "d_band_centre_of_the_bonded_atoms_when_clean_eV": 1.95, "largest_move_of_a_slab_atom_Å": 0.28, "wavenumbers_cm-1": "74 107 125 164 178 207 231 263 293 334 394 439 471 546 628 798 897 903 975 980 1013 1046 1126 1162 1269 1354 1358 1387 1408 1423 1511 1575 2679 2902 2923 2960 2973 3014 3032", "poses_and_their_eV_above_it_on_the_structures_mesh": [["C to 1 Sc; H to 1 Sc; C to 2 Al and 1 Sc; O to 1 Al and 1 Sc", 0.0], ["C to 2 Al and 1 Sc; C to 1 Sc (×2); O to 2 Al and 1 Sc", 0.03], ["C to 1 Sc; H to 1 Sc; C to 2 Al and 1 Sc; O to 2 Al and 1 Sc", 0.05], ["C to 1 Sc; H to 1 Sc; C to 2 Al and 1 Sc; O to 1 Al and 1 Sc", 0.11]], "structure_Å": "C1 0.00 0.00 2.38; H2 -0.85 0.09 3.07; H3 0.93 -0.11 2.96; H4 0.11 1.02 1.92; C5 -0.19 -1.21 1.44; C6 -0.22 -2.41 2.32; H7 0.53 -2.48 3.12; C8 -1.21 -3.33 2.31; C9 -1.38 -4.47 3.25; H10 -1.39 -5.44 2.71; H11 -2.35 -4.38 3.78; H12 -0.57 -4.49 3.99; O13 -2.20 -3.18 1.36; Sc(s) -0.26 0.48 -0.09; Al(s) -1.83 -1.78 0.10; Al(s) 1.26 -1.93 0.02; Sc(s) -3.14 -4.41 -0.09"}, "run_times": ["a search for a fragment's poses with the learned potential PET-MAD (77 atoms): 907 s on 16 vCPUs (Intel Xeon).", "relaxations with a learned potential, and not DFT (77 atoms): 27 s on one shared H100.", "rev-vdW-DF2 relaxation of a slab, 6 runs (64 to 77 atoms): 17 to 216 s each on 16 vCPUs (AMD EPYC, Intel Xeon).", "rev-vdW-DF2 single point on a slab, with a search for lower electronic states, 4 runs (64 to 77 atoms): 14 to 467 s each on 16 vCPUs (AMD EPYC, Intel Xeon).", "r²SCAN+rVV10 single point on a slab, with a search for lower electronic states, 2 runs (64 to 77 atoms): 59 to 127 s each on 16 vCPUs (AMD EPYC, Intel Xeon).", "optB88-vdW single point on a slab, with a search for lower electronic states, 2 runs (64 to 77 atoms): 23 to 31 s each on 16 vCPUs (AMD EPYC).", "RPBE single point on a slab, with a search for lower electronic states, 2 runs (64 to 77 atoms): 12 to 50 s each on 16 vCPUs (AMD EPYC, Intel Xeon).", "rev-vdW-DF2 force constants of an adsorbate by finite differences in the DFT code, 3 runs (77 atoms): 222 to 418 s each on 16 vCPUs (AMD EPYC, Intel Xeon)."]}